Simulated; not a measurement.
{"conductor": "RuAl (CsCl type)", "boundary": "Σ3 (111)[1-10] symmetric tilt boundary", "disorientation_deg": 60.0, "guest": "S in place of Al", "series": ["The resistance that guests add to the Σ3 (111)[1-10] symmetric tilt boundary of RuAl (CsCl type)", "The resistance that S adds to conductors' grain boundaries"], "method": "Landauer transmission at zero bias between two semi-infinite perfect crystals, from plane-wave PAW DFT in our DFT code, in r²SCAN, PBEsol and LAK (the meta-GGA of Lebeda, Aschebrock and Kümmel), all on one structure. The junction's potential comes from a slab of 55 atoms, with about 15 Å or more of each crystal, k-points that span 38 Å or more, a Gaussian smearing of 0.1 eV and no search for lower electronic states. Each crystal's potential comes from a bulk run of its own. The plane waves fade out smoothly around 450 eV in r²SCAN, 360 eV in PBEsol and 570 eV in LAK. The conductance per area, G, is averaged over the electrons' energies at 300 K, with the atoms at rest, and is summed over 1,408 inequivalent k-points in r²SCAN, which the program refined. With G₁ and G₂ the perfect crystals' ballistic conductances, the specific resistance is 1/G − (1/G₁ + 1/G₂)/2, a formula that takes the arriving electrons' directions to be randomised. 1 fΩ m² is 10⁻¹⁵ Ω m². Those sizes and methods are of the cell with 6.49 guests per nm². The clean boundary has the same cutoffs, in its own repeat.", "structure_found_by": "The clean boundary is flat, ordered and at 0 K. 1,140 trials on interatomic potentials, ranked by the learned potential PET-MAD, proposed its forms, at the crystal's own composition. r²SCAN relaxed the best in a periodic bicrystal, whose boundaries are about 12 Å apart, and this is the lowest that ended soundly, or the simplest that ties with it. It was then set between two perfect crystals at r²SCAN's lattice, which were held at the offset of that bicrystal's grains, and r²SCAN relaxed the 19 Å between them again, in a slab with about 7 Å or more of each. At 1.62 guests per nm², a learned potential proposed the guest's sites, r²SCAN relaxed 2 of them, and the lowest sound one was taken. Each denser cell starts from that site in a smaller repeat, with no new search, so it needn't be the lowest form at its coverage, and whether it would form wasn't calculated. Every cell was relaxed as a bicrystal with guests at one of its two boundaries, whose grains could part and slide, and then between perfect crystals as the clean one was. The guests are an ordered array, and not a random one. The dilute guest had no moment over 0.1 μB, so no cell has spin.", "tests": "On 15 ordered grain boundaries in 11 conductors, 25 Å of each crystal in the slab changed the resistance by at most 0.5%. Relaxing a region about 10 Å thicker around each of those boundaries changed its resistance by at most 2%. As a second code, SIESTA with TBtrans repeated 200 of our smaller ordered boundaries in PBEsol, on the same structures and by the same formula. Of those, 95 had a guest, and 183 were drawn at random. It gave no result on 2 more. Our DFT code's whole resistance differed from SIESTA's by a median 1.3%, and by at most 20%. In seven null tests, in which the guest was the host's own atom in a shaken supercell, the resistance came within 1.5% of the clean boundary's, and our margin for a real change is twice that. Without the refined run, what the guests add in the main method moved by a median 0.2% of the clean boundary's resistance, and by at most 3%, in 51 cells of 19 cases. A null test at copper's coherent twin was then 3.6% off, so without that run the margin is 7% at a boundary that reflects under a tenth.", "lab_check": "We found no usable measurement of what a known amount of an impurity adds to a boundary's resistance. On elemental metals' clean boundaries this method missed its lab check, as in earlier studies, since real polycrystals resisted up to several times as much.", "the_dilute_site": {"about": "In r²SCAN, PBEsol and RPBE, on r²SCAN's structures, scaled to each method's lattice, at a fixed length and at 0 K. A negative energy favours the boundary over the guest's lowest such site in the bulk. In 20 tests, twice the area moved such an energy by about 0.04 eV on average (3 to 6% of the mean size), and by 0.2 eV at most. The lab check above isn't of these energies.", "sort": "in place of Al", "distance_from_the_boundary's_plane_A": 2.04, "segregation_energy_eV": {"r²SCAN": -0.52, "PBEsol": -0.44, "RPBE": -0.5}}, "by_coverage": [{"guests_per_nm2": 1.62, "guests'_spacing_along_their_rows_and_between_those_A": [8.4, 7.3], "doubts": ["Some of these results are doubtful; see the notes after them."], "results": {"r²SCAN": {"specific_resistance_fOhm_m2": 1.41, "conductance_per_fOhm_m2": 0.4698, "perfect_crystal's_ballistic_conductance_per_fOhm_m2": 1.39, "percent_of_channels_reflected": 66.2, "program's_estimate_of_the_k_sum's_error_in_the_conductance_percent": 0.8}, "PBEsol": {"specific_resistance_fOhm_m2": 1.37, "conductance_per_fOhm_m2": 0.4784, "perfect_crystal's_ballistic_conductance_per_fOhm_m2": 1.38, "percent_of_channels_reflected": 65.4, "program's_estimate_of_the_k_sum's_error_in_the_conductance_percent": 0.8}, "LAK": {"specific_resistance_fOhm_m2": 1.46, "conductance_per_fOhm_m2": 0.4593, "perfect_crystal's_ballistic_conductance_per_fOhm_m2": 1.39, "percent_of_channels_reflected": 66.8, "program's_estimate_of_the_k_sum's_error_in_the_conductance_percent": 0.7}}, "clean_boundary's_specific_resistance_fOhm_m2": {"r²SCAN": 1.5, "PBEsol": 1.5, "LAK": 1.53}, "added_resistance_fOhm_m2": {"r²SCAN": -0.1, "PBEsol": -0.13, "LAK": -0.07}, "added_as_percent_of_the_clean": {"r²SCAN": -6, "PBEsol": -9, "LAK": -5}, "agreement": "All 3 methods with a value have it lower the resistance, by 5% to 9%.", "in_r²SCAN": {"guest's_neighbours_within_1.25_times_its_shortest_bonds_A": {"Ru": [2.29, 2.4, 2.4, 2.4, 2.49, 2.49, 2.49]}, "widening_over_the_clean_boundary_A": 0.0, "grains'_slide_from_the_start_A": 0.0, "largest_change_in_a_distance_under_3.5_A_from_the_start_A": 0.01, "guest's_Bader_charge_e": -0.61}, "notes_on_the_results": {"doubts": ["In r²SCAN and PBEsol and LAK this cell or the clean one lacks the second, refined self-consistent run, so their difference is less sure."]}}, {"guests_per_nm2": 3.24, "guests'_spacing_along_their_rows_and_between_those_A": [4.2, 7.3], "doubts": ["Some of these results are doubtful; see the notes after them."], "results": {"r²SCAN": {"specific_resistance_fOhm_m2": 1.67, "conductance_per_fOhm_m2": 0.4181, "perfect_crystal's_ballistic_conductance_per_fOhm_m2": 1.39, "percent_of_channels_reflected": 69.9, "program's_estimate_of_the_k_sum's_error_in_the_conductance_percent": 0.7}, "PBEsol": {"specific_resistance_fOhm_m2": 1.6, "conductance_per_fOhm_m2": 0.4313, "perfect_crystal's_ballistic_conductance_per_fOhm_m2": 1.38, "percent_of_channels_reflected": 68.9, "program's_estimate_of_the_k_sum's_error_in_the_conductance_percent": 0.7}, "LAK": {"specific_resistance_fOhm_m2": 1.73, "conductance_per_fOhm_m2": 0.4074, "perfect_crystal's_ballistic_conductance_per_fOhm_m2": 1.39, "percent_of_channels_reflected": 70.7, "program's_estimate_of_the_k_sum's_error_in_the_conductance_percent": 0.7}}, "clean_boundary's_specific_resistance_fOhm_m2": {"r²SCAN": 1.5, "PBEsol": 1.5, "LAK": 1.53}, "added_resistance_fOhm_m2": {"r²SCAN": 0.17, "PBEsol": 0.1, "LAK": 0.21}, "added_as_percent_of_the_clean": {"r²SCAN": 11, "PBEsol": 7, "LAK": 13}, "agreement": "All 3 methods with a value have it raise the resistance, by 7% to 13%.", "in_r²SCAN": {"guest's_neighbours_within_1.25_times_its_shortest_bonds_A": {"Ru": [2.3, 2.4, 2.44, 2.49, 2.49, 2.5, 2.5]}, "widening_over_the_clean_boundary_A": 0.03, "grains'_slide_from_the_start_A": 0.02, "largest_change_in_a_distance_under_3.5_A_from_the_start_A": 0.12, "guest's_Bader_charge_e": -0.58}, "notes_on_the_results": {"doubts": ["The methods differ by more than twofold on what the guest adds, so its size is unsettled.", "In r²SCAN and PBEsol and LAK this cell or the clean one lacks the second, refined self-consistent run, so their difference is less sure."]}}, {"guests_per_nm2": 6.49, "guests'_spacing_along_their_rows_and_between_those_A": [4.2, 3.7], "doubts": ["Some of these results are doubtful; see the notes after them."], "results": {"r²SCAN": {"specific_resistance_fOhm_m2": 1.86, "conductance_per_fOhm_m2": 0.3872, "perfect_crystal's_ballistic_conductance_per_fOhm_m2": 1.39, "percent_of_channels_reflected": 72.1, "program's_estimate_of_the_k_sum's_error_in_the_conductance_percent": 0.8}, "PBEsol": {"specific_resistance_fOhm_m2": 1.74, "conductance_per_fOhm_m2": 0.4065, "perfect_crystal's_ballistic_conductance_per_fOhm_m2": 1.38, "percent_of_channels_reflected": 70.6, "program's_estimate_of_the_k_sum's_error_in_the_conductance_percent": 0.8}, "LAK": {"specific_resistance_fOhm_m2": 1.96, "conductance_per_fOhm_m2": 0.3724, "perfect_crystal's_ballistic_conductance_per_fOhm_m2": 1.39, "percent_of_channels_reflected": 73.2, "program's_estimate_of_the_k_sum's_error_in_the_conductance_percent": 0.7}}, "clean_boundary's_specific_resistance_fOhm_m2": {"r²SCAN": 1.5, "PBEsol": 1.5, "LAK": 1.53}, "added_resistance_fOhm_m2": {"r²SCAN": 0.36, "PBEsol": 0.24, "LAK": 0.44}, "added_as_percent_of_the_clean": {"r²SCAN": 24, "PBEsol": 16, "LAK": 29}, "agreement": "All 3 methods with a value have it raise the resistance, by 16% to 29%.", "in_r²SCAN": {"guest's_neighbours_within_1.25_times_its_shortest_bonds_A": {"Ru": [2.32, 2.36, 2.36, 2.43, 2.57, 2.7, 2.73]}, "widening_over_the_clean_boundary_A": 0.06, "grains'_slide_from_the_start_A": 0.06, "largest_change_in_a_distance_under_3.5_A_from_the_start_A": 0.21, "guest's_Bader_charge_e": -0.52}, "notes_on_the_results": {"doubts": ["In r²SCAN and PBEsol and LAK this cell or the clean one lacks the second, refined self-consistent run, so their difference is less sure."]}}], "the_boundary": {"about": "In r²SCAN, for the clean boundary in the periodic bicrystal. A bond joins unlike atoms within 3.23 Å. An atom is disturbed if its neighbours lie, as a root mean square, over a tenth of the shortest bond from their places in either grain.", "lattice_constants_A": [2.983, 2.983, 2.983], "energy_J_m2": 1.557, "excess_volume_A3_per_A2": 0.43, "repeat's_area_A2": 15.4, "the_boundary's_plane_is": "a mirror", "disturbed_atoms_per_nm2": 32.4, "net_bonds_missing_per_nm2": 13.0, "shortest_distances_A": {"bicrystal": {"Al–Al": 2.92, "Al–Ru": 2.49, "Ru–Ru": 2.32}, "bulk": {"Al–Al": 2.98, "Al–Ru": 2.58, "Ru–Ru": 2.98}}}, "structure_at_6.49_guests_per_nm2": {"guest's_place_among_the_atoms_between_counted_from_0": 8, "repeat_in_the_plane_A": [[4.2186, 0.0, 0.0], [2.1093, 3.6535, 0.0]], "lower_crystal": {"fills_the_heights_below_A": 3.218, "vectors_A": [[-2.1093, 3.6535, 0.0], [-4.2186, 0.0, 0.0], [-2.1093, 1.2178, 1.7223]], "atoms_A": [["Ru", 2.11, 0.003, 6.232], ["Al", 2.11, 0.003, 8.815]]}, "atoms_between_A": [["Al", 2.11, 0.002, 3.644], ["Ru", 2.109, 2.437, 4.517], ["Al", 4.218, 1.219, 5.379], ["Ru", 2.109, 0.0, 6.242], ["Al", 2.106, 2.437, 7.089], ["Ru", 4.21, 1.222, 8.157], ["Al", 2.105, -0.007, 8.633], ["Ru", 2.052, 2.484, 9.903], ["S", 4.343, 1.118, 10.472], ["Ru", 2.112, 0.066, 11.187], ["Al", 2.179, 2.416, 12.691], ["Ru", 4.285, 3.63, 13.602], ["Al", 4.28, 1.2, 14.494], ["Ru", 2.172, 2.416, 15.269], ["Al", 4.281, 3.633, 16.228], ["Ru", 4.28, 1.197, 17.052], ["Al", 2.171, 2.414, 17.891], ["Ru", 4.28, 3.63, 18.786], ["Al", 4.28, 1.194, 19.632], ["Ru", 2.17, 2.411, 20.495], ["Al", 4.278, 3.629, 21.367]], "upper_crystal": {"fills_the_heights_above_A": 21.79, "vectors_A": [[2.1093, -3.6535, 0.0], [4.2186, 0.0, 0.0], [2.1093, -1.2178, 1.7223]], "atoms_A": [["Ru", 2.167, -0.025, 18.776], ["Al", 2.167, -0.025, 21.359]]}}, "run_times": ["r²SCAN relaxation between two leads, in our DFT code, 2 runs (37 atoms): 12 to 205 s each on 16 vCPUs (AMD EPYC, Intel Xeon).", "r²SCAN relaxation of a bicrystal and its third vector, in our DFT code, 2 runs (112 atoms): 30 to 90 s each on 32 vCPUs (Intel Xeon).", "r²SCAN relaxation between two leads, in our DFT code, 2 runs (74 to 148 atoms): 111 to 311 s each on 32 vCPUs (AMD EPYC 9755, Intel Xeon).", "r²SCAN transmission in our DFT code, 2 runs (110 to 220 atoms): 1,417 to 2,884 s each on 32 vCPUs (AMD EPYC, AMD EPYC 9755).", "PBEsol transmission in our DFT code, 2 runs (110 to 220 atoms): 689 to 2,542 s each on 32 vCPUs (AMD EPYC, Intel Xeon).", "LAK transmission in our DFT code, 2 runs (110 to 220 atoms): 996 to 3,836 s each on 32 vCPUs (AMD EPYC, Intel Xeon).", "r²SCAN transmission in our DFT code, 2 runs (55 atoms): 186 to 627 s each on 16 vCPUs (AMD EPYC, Intel Xeon).", "PBEsol transmission in our DFT code, 2 runs (55 atoms): 139 to 1,362 s each on 16 vCPUs (Intel Xeon, Intel Xeon 6975P-C).", "LAK transmission in our DFT code, 2 runs (55 atoms): 338 to 1,918 s each on 16 vCPUs (AMD EPYC 9755, Intel Xeon).", "r²SCAN relaxation of a bicrystal and its third vector, in our DFT code, 4 runs (28 to 56 atoms): 13 to 125 s each on 16 vCPUs (Intel Xeon, Intel Xeon Platinum 8488C)."]}